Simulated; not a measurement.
{"formula": "Ta2FePtSn2", "space_group": "I-42d", "property": "point defect", "of": {"defect": "As on Sn's site"}, "method": {"name": "r²SCAN supercell at one k-point, searched from several starting structures in PBEsol, corrected for its size, and set against HSE06's band edges", "program": "VASP 6.6.1, with our DFT code for the band edges and the permittivity, and pydefect 0.10.1 for the correction"}, "notes": ["Charges from +1 to −1 were calculated, in a supercell of 60 atoms whose images lie 11.4 Å apart. There, at one mean-value k-point, away from Γ, VASP relaxed ten defect structures with PBEsol, and then, with r²SCAN, the best at each charge that the defect held. A relaxation stops, often at its first step in the second functional, once it is predicted to gain under 4 meV more in the first or 8 meV in the second, and that gain is counted. One that runs out of steps may have up to 50 meV left. The size correction (after Kumagai and Oba) uses a static permittivity of 31 to 32 by axis.", "Only the nearest neighbours are listed, so longer bonds may be left out. HSE06 may make the gap of a non-magnetic compound of Fe far too wide, as it does pyrite's by over 1 eV, so levels may lie nearer one edge or both than is given. The edges' error also passes into the formation energies of charged states, and of those with a shallow or localised carrier.", "The remaining notes are on the crystal's structure and ground state.", "r²SCAN puts the magnetic metals Cr, Fe and Co too low in energy beside many of their compounds, so one that has been made can seem unstable, most of all where that element is among its competing phases.", "In an intermetallic compound, boride, carbide or silicide of a transition metal, the gap in r²SCAN can be too wide as well as too narrow."], "caution": "The crystal's structure or ground state is in some doubt; see the notes after the results.", "values": {"host_band_gap_eV": 1.4, "stable_charges": [1, 0], "further_charges_may_be_stable": true, "transition_levels": [{"charges": "+1/0", "above_valence_band_eV": 1.4, "below_conduction_band_eV": 0.01, "kind": "shallow donor"}], "formation_energy_with_fermi_level_at_valence_band_top_eV": {"+1": 0.34, "0": 1.74}, "formation_energy_with_fermi_level_in_mid_gap_eV": 1.04, "growth_for_these_energies": {"favours_the_defect": "most", "chemical_potentials_from_elements_at_0_K_eV": {"As": -1.09, "Sn": 0.0}, "in_equilibrium_with": ["elemental Sn", "solid Ta₄Pt₅Sn₅ from OQMD", "solid Ta₅As₄ from the Materials Project", "solid TaFe₂ from the Materials Project"]}}, "structure": {"cell": {"a": 6.107, "c": 12.094}, "sites": [["Ta", "8d", 0.2348, 0.25, 0.125], ["Fe", "4a", 0, 0, 0], ["Pt", "4b", 0, 0, 0.5], ["Sn", "8d", 0.7638, 0.25, 0.125]], "relaxed_in": "r²SCAN", "starting_structure": "a calculated one from the Open Quantum Materials Database"}, "ground_state": {"method": "r²SCAN", "program": "our DFT code", "energy_above_hull_meV_per_atom": 9, "magnetic_order": "none"}, "notes_on_the_results": {"notes": ["Aligned by the mean electrostatic potential, HSE06's valence-band top lies 0.26 eV below r²SCAN's, and its conduction-band bottom 0.13 eV above r²SCAN's, whose gap is 1.01 eV with the supercell's settings. These values leave out spin–orbit coupling, which narrows the ground state's gap by 0.05 eV. Unless it is said below, a deep level stays put while those edges move, so its depth changes by that edge's shift.", "The level (+1/0) is shallow: no deeper state of its electron was found by a search that began in PBEsol, and a hydrogen-like model with a calculated band mass of 0.34 free-electron masses binds it by under 0.01 eV.", "At a charge of +1, it has 2 Fe at 2.45 Å, 2 Pt at 2.64 Å and 5 Ta at 2.78 to 3.04 Å, where Sn had 2 Fe at 2.59 Å, 2 Pt at 2.69 Å and 5 Ta at 2.88 to 3.05 Å.", "This method can miss carriers that trap themselves on low-spin Co in its oxides, so it may miss one on Fe and Pt here, and a shallow level may in truth be deep. At a charge of −1 the extra electrons spread widely from each of the search's usual starting structures that settled in PBEsol, whose conduction band lies too low. So four distorted starting structures were relaxed again at a k-point where that band lies 0.17 eV higher. None gave a settled structure with those electrons localised in the gap. A DX centre isn't ruled out.", "The remaining notes are on the crystal's structure and ground state.", "The crystal lies 9 meV per atom above another structure of this formula, one from our own calculations in space group R3m."], "on_the_method": {"known_error": "Twenty donors' levels were 0.15 eV from measured ones on average, but the seven deeper than 0.1 eV were 0.4 off and the worst 1.4; formation energies were 0.5 eV off for Schottky and Frenkel pairs, nearly all in halides, and a like calculation of neutral oxygen vacancies was 0.8 eV off."}}, "run_times": {"this_property": ["Our DFT code, r²SCAN single point (12 atoms, 75 k-points): 12 s on 4 vCPUs (AMD EPYC).", "Our DFT code, HSE06 single point with band energies (12 atoms, 75 k-points, bands at 3 k-points): 88 s on 16 vCPUs (AMD EPYC).", "Our DFT code, r²SCAN single point with band energies (12 atoms, 75 k-points, bands at 4 k-points): 9 s on 4 vCPUs (AMD EPYC).", "Our DFT code, r²SCAN DFPT Γ-point phonons, permittivity and Born charges with their ground state (12 atoms, 5×5×5 k-mesh, further k-points of its own for the field's response): 99 s on 16 vCPUs (AMD EPYC).", "pydefect, finite-size charge corrections, 9 runs: 2 s each on 4 vCPUs, summing to 18 s.", "Its runs, timed or not, include those on the perfect crystal, and any on an element, but not those behind its hull of competing phases."]}}